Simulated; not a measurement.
{"formula": "TiAu3Zn", "space_group": "C2/m", "property": "plasma frequency and Fermi velocity", "method": {"name": "r²SCAN", "program": "The DFT code and BoltzTraP2 26.3.1", "known_error": "In our tests on 28 metals, its plasma frequencies missed the measured ones by 13% in the median and were mostly too high, most of all in the magnets Fe and FeSn, at 1.7 and 2.6 times the measured."}, "notes": ["BoltzTraP2 interpolated the bands from 947 irreducible k-points. The sums over the Fermi surface are at 300 K, without spin–orbit coupling. The plasma frequency is Drude's, unscreened. All electrons are taken to have one mean free path λ, which isn't calculated. Correlations that make electrons heavier are left out.", "These are the figures of the magnetic order that is given, and can change much with that order.", "The remaining notes are on the crystal's structure and ground state.", "r²SCAN can give a metal moments that are too large, or that the real one lacks, and can choose the wrong order."], "structure": {"cell": {"a": 9.285, "b": 4.003, "c": 8.938, "beta": 94.21}, "sites": [["Ti", "4i", 0.1538, 0, 0.0593], ["Au", "4i", 0.0772, 0, 0.3673], ["Au", "4i", 0.2365, 0, 0.7497], ["Au", "4i", 0.4555, 0, 0.1479], ["Zn", "4i", 0.3632, 0, 0.4389]], "relaxed_in": "r²SCAN", "starting_structure": "a calculated one from the Alexandria database"}, "values": {"plasma_frequency_eV": 3.6, "rms_fermi_velocity_1e5_m_per_s": 4.56, "resistivity_times_mean_free_path_1e-16_ohm_m2": 19.1, "lowest_plasma_frequency_eV": 2.89, "highest_plasma_frequency_eV": 3.93, "resistivity_times_mean_free_path_along_best_axis_1e-16_ohm_m2": 16.6, "resistivity_times_mean_free_path_along_worst_axis_1e-16_ohm_m2": 26.3, "spin_polarisation_of_current_percent": -9}, "ground_state": {"method": "r²SCAN", "program": "dft", "energy_above_hull_meV_per_atom": 78, "magnetic_order": "ferromagnetic"}, "notes_on_the_results": {"notes": ["The plasma frequency is 3.93 eV along b, 3.87 at 2° from the normal to the bc plane and 2.89 at 2° from c, with a root mean square of 3.60.", "The resistivity times λ is 16.6 × 10⁻¹⁶ Ω m² normal to the bc plane, 17.1 along b and 26.3 along c, with a harmonic mean of 19.1.", "The mean plasma frequency is 2.43 eV for the majority spin and 2.65 eV for the minority spin, which add in squares. In these sums the two spins have 0.21 and 0.19 states per eV and atom, with root-mean-square velocities of 4.24 and 4.88 × 10⁵ m/s. With one relaxation time, the current's spin polarisation is 9%, in favour of the minority spin."]}, "run_times": {"this_property": ["r²SCAN single point with band energies, 6 runs (10 atoms, 576 k-points, spin-polarised): from 34 s (bands at 128 k-points) to 1.9 min (bands at 474 k-points) on 16 vCPUs, summing to 7.3 min.", "BoltzTraP2, band interpolation and Boltzmann transport, 3 runs (10 atoms): from 6 s (11 bands, 128 irreducible k-points) to 12 s (12 bands, 947 irreducible k-points) on 4 vCPUs (AMD EPYC), summing to 26 s.", "Together these used 2.0 vCPU-hours."]}}